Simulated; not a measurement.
{"formula": "Ba3Ag2Zn4", "space_group": "C2/m", "property": "plasma frequency and Fermi velocity", "method": {"name": "r²SCAN", "program": "The DFT code and BoltzTraP2 26.3.1", "known_error": "In our tests on 28 metals, its plasma frequencies missed the measured ones by 13% in the median and were mostly too high, most of all in the magnets Fe and FeSn, at 1.7 and 2.6 times the measured."}, "notes": ["BoltzTraP2 interpolated the bands from 1675 irreducible k-points. The sums over the Fermi surface are at 300 K, without spin–orbit coupling. The plasma frequency is Drude's, unscreened. All electrons are taken to have one mean free path λ, which isn't calculated. Correlations that make electrons heavier are left out."], "values": {"plasma_frequency_eV": 3.87, "rms_fermi_velocity_1e5_m_per_s": 5.2, "resistivity_times_mean_free_path_1e-16_ohm_m2": 18.6, "lowest_plasma_frequency_eV": 3.39, "highest_plasma_frequency_eV": 4.19, "resistivity_times_mean_free_path_along_best_axis_1e-16_ohm_m2": 17.3, "resistivity_times_mean_free_path_along_worst_axis_1e-16_ohm_m2": 20.6}, "structure": {"cell": {"a": 12.188, "b": 4.69, "c": 9.243, "beta": 101.76}, "sites": [["Ba", "2a", 0, 0, 0], ["Ba", "4i", 0.3311, 0, 0.333], ["Ag", "4i", 0.3891, 0, 0.7234], ["Zn", "4i", 0.052, 0, 0.3895], ["Zn", "4i", 0.2739, 0, 0.9486]], "relaxed_in": "r²SCAN", "starting_structure": "a calculated one from the Alexandria database"}, "ground_state": {"method": "r²SCAN", "program": "dft", "energy_above_hull_meV_per_atom": 27, "magnetic_order": "none"}, "notes_on_the_results": {"notes": ["The plasma frequency is 4.19 eV along b, 3.97 at 14° from [10−1] and 3.39 at 2° from [101], with a root mean square of 3.87. On their own k-mesh, these sums have 0.61 states per eV and atom at the Fermi level.", "The resistivity times λ is 17.3 × 10⁻¹⁶ Ω m² along b, 18.2 at 4° from [10−1] and 20.6 at 19° from [101], with a harmonic mean of 18.6."]}, "run_times": {"this_property": ["r²SCAN single point with band energies, 7 runs (9 atoms, 200 k-points): from 10 s (bands at 86 k-points) to 50 s (bands at 1,675 k-points) on 16 vCPUs (AMD EPYC), summing to 2.6 min.", "BoltzTraP2, band interpolation and Boltzmann transport, 4 runs (9 atoms): from 4 s (7 bands, 86 irreducible k-points) to 13 s (8 bands, 1,675 irreducible k-points) on 4 vCPUs, summing to 29 s.", "Together these used 43 vCPU-minutes."]}}